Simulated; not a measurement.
{"material": "amorphous SiO₂/largely crystalline HfO₂ with an oxide layer of Bi, at 3.6×10¹⁴ cations/cm²", "family": "thinner and thicker dipole layers between amorphous silica and largely crystalline hafnia", "design": {"dopant": "Bi", "codopant": null, "share": 50, "cations": 4}, "added_cations_1e14_per_cm2": {"Bi": 3.63}, "method": "Learned potentials made this structure. NEP89 quenched the two films, and PET-MAD relaxed them, and then, with every mass set to 25 u, melted the middle of the stack at 5000 K, held it at 3200 K for 4.5 ps, cooled it to 1400 K in 9 ps and then to 100 K, and relaxed it. r²SCAN at 500 eV (PAW, Γ point, dipole correction) then relaxed it for up to 12 steps, towards 0.12 eV/Å. Atoms tagged 0 stayed where the potentials put them, and those tagged 2 moved as one body. The undoped stacks' and crystalline oxides' values were calculated beforehand in the DFT code, with the same PAW files. A threshold shift is the vacuum step of a blank, which is the same stack with a layer of HfO₂, less this stack's. The blank's layer has as many cations as this one. What HSE06 adds to the blank is taken from a blank with eight. No cell was tested for whether bonds still join the silica to the hafnia.", "check_against_measurements": "At this dose the method failed its check. With La, Al and Y, mean shifts from the blank were 0.165 V off, where predicting no shift gives 0.166, though the three came out in the measured order. From the stack with no layer, which wasn't the check's zero, they were 0.05 V off. The measured values were interpolated or scaled from other doses, and the other elements and quantities are unchecked at this one. No measured shift was compared for Bi.", "limits": "There is no silicon channel, gate metal or fixed charge, and the layer was put at the interface by hand. The potentials have no explicit long-range electrostatics. PET-MAD's energies favour large dipoles more than r²SCAN's do, so it probably exaggerates differences between layers. The slab's free faces can set its gap. The melt's height is fixed by an assumed volume for each oxide, which the added thickness mostly repeats.", "note": "This is one small glass. Its step scatters from glass to glass by 0.6 to 1.2 V, depending on the layer, so only the mean of many is a prediction. A state's shares are as the DFT code divides it among the atoms, and another division would give other shares.", "zero_of_the_shifts": "The blank only adds HfO₂ to HfO₂, which should shift nothing, yet its vacuum step lies 0.21 ± 0.05 V from that of the stack with no layer, for an unknown cause. So the zero of these shifts is unsure by about that much, and those from the blank were mostly more negative than the measured ones.", "threshold_shift_of_all_cells_V": {"mean": -0.483, "standard_error": 0.069, "cells": 128, "mean_from_the_stack_with_no_layer": -0.269}, "r2SCAN": {"vacuum_step_hafnia_less_silica_eV": -1.725, "slab_gap_eV": 4.296, "highest_filled_state_shares": {"O": 0.86, "Si": 0.01, "Hf": 0.03, "Bi": 0.1}, "lowest_empty_state_shares": {"O": 0.42, "Si": 0.03, "Hf": 0.04, "Bi": 0.51}, "threshold_shift_V": -0.23, "largest_force_left_eV_per_angstrom": 0.103, "dopants": {"Bi": {"effective_coordination_number": 3.52, "oxygen_bond_angstrom": 2.156, "share_of_its_oxygens_on_Si": 0.54, "share_of_its_oxygens_on_Hf": 0.54}}, "Si_O_Si_bridges": 41, "oxygens_on_one_Si": 14, "O_O_bonds": 0}, "structure_from_the_learned_potentials": {"cell_angstrom": [10.5, 10.5, 28.0], "elements": "O O O O O Si O Si O O O O Si O Si O Si O Si O O O O Si O Si Si Si O Si O O O Si O Si Si O Si Si O O Si O O Si O Si O O O O O O O Si Si O O O O Si O O O O O O Si O O Si O O O O Hf O Hf Hf Hf Hf O O O O O O O Hf O O O O O O Hf O Hf Hf O O O O O O Hf O O O O Hf O Hf O O O Hf O Hf O O O O Hf O O O O O Hf Hf Hf O O Hf Hf O O Hf O Hf Hf Hf O O Bi O Bi Bi Bi O O O", "tags": "1110100010101001100111111110100100011111110100100011001110100000010000101121112222212122212111212212111121221121212122222211221222121111121121121111111111", "positions_angstrom": [[5.336, 3.851, 11.838], [2.712, 7.528, 9.675], [4.388, 2.265, 9.931], [7.817, 4.798, 7.941], [6.307, 0.919, 15.242], [1.522, 1.25, 6.19], [5.402, 3.393, 7.684], [4.64, 0.647, 6.321], [4.72, 6.919, 14.838], [2.52, 8.545, 5.37], [4.098, 4.748, 9.698], [1.077, 5.396, 6.67], [5.221, 0.965, 9.489], [9.558, 6.74, 7.902], [8.636, 4.002, 6.784], [9.329, 1.109, 9.17], [2.68, 7.312, 11.276], [3.071, 0.876, 6.076], [10.462, 2.067, 8.543], [2.81, 8.877, 11.843], [9.465, 5.982, 12.545], [3.815, 6.456, 11.994], [2.326, 0.961, 11.587], [10.191, 6.387, 11.169], [0.61, 2.462, 12.743], [8.441, 8.354, 9.891], [3.122, 10.222, 10.968], [1.106, 8.886, 6.087], [7.64, 6.941, 9.609], [4.436, 5.568, 5.689], [0.708, 10.421, 5.627], [0.706, 2.55, 9.963], [4.964, 9.688, 5.687], [10.241, 6.297, 6.482], [1.336, 2.779, 5.584], [4.028, 5.543, 15.44], [7.17, 10.131, 15.756], [6.821, 1.114, 9.592], [1.508, 2.36, 11.382], [8.103, 0.153, 9.521], [2.576, 10.138, 9.44], [9.657, 5.296, 10.03], [2.011, 4.146, 6.217], [9.85, 7.853, 10.531], [1.316, 8.785, 7.714], [4.153, 4.334, 8.168], [8.613, 9.715, 15.223], [5.995, 3.208, 6.159], [0.04, 7.7, 5.704], [4.352, 5.691, 7.309], [9.991, 7.303, 15.167], [8.036, 9.648, 10.851], [7.597, 3.036, 6.054], [9.241, 5.176, 5.815], [4.725, 10.382, 10.637], [0.523, 1.701, 14.228], [4.131, 3.586, 10.839], [9.753, 3.099, 7.525], [3.945, 0.17, 17.026], [5.626, 4.54, 5.294], [3.855, 8.33, 7.609], [4.02, 8.399, 5.979], [4.667, 7.1, 5.243], [5.421, 1.825, 5.555], [1.115, 1.322, 7.735], [8.291, 9.318, 8.546], [2.792, 3.655, 7.57], [5.012, 0.698, 7.905], [2.661, 8.774, 8.631], [3.067, 4.83, 5.175], [2.648, 3.511, 11.483], [8.626, 5.834, 8.87], [4.06, 2.737, 17.072], [9.286, 3.144, 18.632], [2.242, 2.069, 22.824], [1.985, 3.116, 18.386], [3.934, 9.452, 18.716], [6.17, 8.837, 15.975], [7.491, 8.466, 22.397], [2.24, 5.88, 21.302], [0.491, 8.467, 22.4], [0.491, 3.216, 22.399], [7.492, 6.993, 21.009], [9.248, 10.437, 19.218], [0.49, 9.718, 20.815], [7.349, 5.565, 17.161], [0.492, 1.745, 21.009], [5.742, 7.321, 22.823], [0.492, 4.468, 20.817], [5.907, 6.995, 17.586], [9.239, 9.76, 22.77], [4.582, 4.489, 14.355], [2.394, 5.636, 19.007], [0.422, 5.539, 17.192], [9.24, 2.069, 22.823], [5.769, 3.094, 18.905], [3.992, 8.466, 22.4], [7.49, 1.744, 21.009], [5.737, 1.631, 17.379], [5.74, 5.88, 21.301], [9.185, 5.686, 19.111], [8.986, 4.934, 15.35], [5.671, 5.677, 19.177], [4.649, 5.33, 16.957], [2.241, 7.32, 22.825], [0.029, 8.131, 17.532], [5.74, 0.631, 21.299], [9.241, 7.319, 22.825], [5.679, 8.388, 19.032], [3.986, 7.902, 17.208], [3.989, 4.466, 20.818], [0.58, 9.722, 18.715], [7.49, 9.717, 20.813], [1.92, 7.032, 17.33], [3.989, 9.716, 20.816], [9.59, 2.134, 14.851], [2.238, 9.761, 22.773], [2.24, 0.631, 21.3], [0.491, 6.994, 21.01], [9.241, 0.631, 21.298], [5.741, 2.07, 22.824], [5.74, 4.512, 22.775], [5.672, 0.406, 19.118], [7.861, 7.914, 17.776], [7.491, 3.216, 22.4], [3.991, 1.744, 21.01], [2.478, 5.748, 15.746], [3.99, 6.993, 21.013], [7.489, 4.467, 20.816], [2.238, 4.511, 22.776], [7.543, 4.16, 18.635], [9.241, 5.88, 21.3], [7.42, 9.554, 18.807], [2.276, 0.453, 19.102], [7.211, 2.959, 16.87], [2.333, 1.597, 17.092], [4.022, 4.229, 18.594], [9.24, 4.509, 22.773], [2.185, 8.402, 18.887], [0.082, 9.313, 15.47], [5.741, 9.762, 22.772], [0.359, 4.277, 18.757], [9.146, 6.511, 16.956], [3.991, 3.216, 22.401], [1.277, 6.515, 11.572], [1.691, 2.166, 15.284], [7.79, 3.141, 14.875], [0.633, 0.086, 14.073], [5.529, 5.67, 12.865], [0.18, 5.517, 14.228], [4.041, 8.963, 15.214], [1.948, 8.417, 15.72], [0.734, 0.182, 16.941], [7.416, 0.27, 17.27]]}, "structure_after_r2SCAN": {"cell_angstrom": [10.5, 10.5, 28.0], "elements": "O O O O O Si O Si O O O O Si O Si O Si O Si O O O O Si O Si Si Si O Si O O O Si O Si Si O Si Si O O Si O O Si O Si O O O O O O O Si Si O O O O Si O O O O O O Si O O Si O O O O Hf O Hf Hf Hf Hf O O O O O O O Hf O O O O O O Hf O Hf Hf O O O O O O Hf O O O O Hf O Hf O O O Hf O Hf O O O O Hf O O O O O Hf Hf Hf O O Hf Hf O O Hf O Hf Hf Hf O O Bi O Bi Bi Bi O O O", "tags": "1110100010101001100111111110100100011111110100100011001110100000010000101121112222212122212111212212111121221121212122222211221222121111121121121111111111", "positions_angstrom": [[5.331, 3.995, 11.899], [2.639, 7.55, 9.684], [4.455, 2.34, 9.96], [7.817, 4.798, 7.941], [6.085, 1.445, 15.107], [1.522, 1.25, 6.19], [5.402, 3.393, 7.684], [4.64, 0.647, 6.321], [4.537, 7.364, 14.741], [2.52, 8.545, 5.37], [4.154, 4.8, 9.684], [1.077, 5.396, 6.67], [5.223, 1.013, 9.486], [9.558, 6.74, 7.902], [8.636, 4.002, 6.784], [9.348, 1.109, 9.203], [2.593, 7.398, 11.284], [3.071, 0.876, 6.076], [10.462, 2.067, 8.543], [2.748, 8.967, 11.828], [9.299, 6.166, 12.498], [3.741, 6.527, 11.943], [2.273, 1.049, 11.547], [10.124, 6.477, 11.157], [0.544, 2.726, 12.605], [8.408, 8.377, 9.827], [3.079, 10.306, 10.943], [1.106, 8.886, 6.087], [7.621, 6.956, 9.577], [4.436, 5.568, 5.689], [0.708, 10.421, 5.627], [0.72, 2.636, 9.901], [4.964, 9.688, 5.687], [10.241, 6.297, 6.482], [1.336, 2.779, 5.584], [3.83, 6.005, 15.351], [6.921, 10.643, 15.629], [6.825, 1.149, 9.573], [1.505, 2.482, 11.321], [8.091, 0.173, 9.504], [2.578, 10.158, 9.411], [9.643, 5.332, 10.051], [2.011, 4.146, 6.217], [9.835, 7.913, 10.444], [1.316, 8.785, 7.714], [4.153, 4.334, 8.168], [8.37, 10.212, 15.118], [5.995, 3.208, 6.159], [0.04, 7.7, 5.704], [4.352, 5.691, 7.309], [9.732, 7.74, 15.058], [7.98, 9.644, 10.81], [7.597, 3.036, 6.054], [9.241, 5.176, 5.815], [4.692, 10.452, 10.645], [0.362, 2.099, 14.118], [4.176, 3.673, 10.852], [9.753, 3.099, 7.525], [3.7, 0.664, 16.898], [5.626, 4.54, 5.294], [3.855, 8.33, 7.609], [4.02, 8.399, 5.979], [4.667, 7.1, 5.243], [5.421, 1.825, 5.555], [1.115, 1.322, 7.735], [8.267, 9.36, 8.501], [2.792, 3.655, 7.57], [5.012, 0.698, 7.905], [2.661, 8.774, 8.631], [3.067, 4.83, 5.175], [2.676, 3.591, 11.438], [8.626, 5.834, 8.87], [3.802, 3.245, 17.005], [9.025, 3.676, 18.544], [1.989, 2.592, 22.714], [1.705, 3.609, 18.276], [3.689, 9.962, 18.602], [5.918, 9.353, 15.859], [7.239, 8.989, 22.287], [1.987, 6.403, 21.192], [0.239, 8.99, 22.289], [0.239, 3.739, 22.289], [7.239, 7.516, 20.899], [8.998, 10.94, 19.101], [0.238, 10.241, 20.704], [7.08, 6.084, 17.051], [0.239, 2.268, 20.899], [5.49, 7.844, 22.713], [0.239, 4.991, 20.706], [5.664, 7.522, 17.478], [8.987, 10.283, 22.66], [4.433, 4.875, 14.37], [2.146, 6.144, 18.914], [0.195, 6.038, 17.084], [8.988, 2.592, 22.713], [5.522, 3.606, 18.804], [3.739, 8.989, 22.29], [7.238, 2.267, 20.899], [5.487, 2.15, 17.266], [5.488, 6.403, 21.191], [8.939, 6.215, 18.99], [8.75, 5.354, 15.34], [5.435, 6.194, 19.079], [4.407, 5.838, 16.89], [1.988, 7.843, 22.715], [-0.214, 8.616, 17.433], [5.488, 1.154, 21.188], [8.988, 7.842, 22.714], [5.431, 8.909, 18.921], [3.747, 8.41, 17.096], [3.736, 4.989, 20.708], [0.327, 10.219, 18.602], [7.238, 10.24, 20.703], [1.688, 7.521, 17.227], [3.737, 10.239, 20.706], [9.45, 2.64, 14.702], [1.986, 10.284, 22.663], [1.988, 1.154, 21.19], [0.239, 7.517, 20.9], [8.989, 1.154, 21.188], [5.488, 2.593, 22.714], [5.488, 5.035, 22.665], [5.42, 0.928, 19.004], [7.619, 8.445, 17.66], [7.238, 3.739, 22.289], [3.739, 2.267, 20.9], [2.274, 6.23, 15.633], [3.738, 7.516, 20.903], [7.236, 4.99, 20.706], [1.986, 5.034, 22.666], [7.273, 4.682, 18.525], [8.989, 6.403, 21.19], [7.169, 10.076, 18.697], [2.028, 0.959, 18.988], [6.971, 3.461, 16.77], [2.096, 2.075, 17.001], [3.773, 4.735, 18.504], [8.988, 5.032, 22.662], [1.945, 8.911, 18.766], [-0.172, 9.744, 15.381], [5.489, 10.285, 22.662], [0.112, 4.782, 18.652], [8.892, 7.007, 16.88], [3.739, 3.738, 22.29], [1.189, 6.625, 11.637], [1.527, 2.584, 15.165], [7.603, 3.578, 14.773], [0.421, 0.482, 13.99], [5.468, 5.883, 12.827], [-0.019, 5.878, 14.261], [3.805, 9.408, 15.08], [1.707, 8.88, 15.615], [0.486, 0.656, 16.832], [7.151, 0.771, 17.149]]}, "run_times": ["melt and quench of 2 cells with the learned potential PET-MAD, 64 runs (154 atoms): 1,754 to 5,091 s each on 4 vCPUs (AMD EPYC, Intel Xeon).", "r²SCAN relaxation, 128 runs (154 atoms): 95 to 1,143 s each on 16 vCPUs (AMD EPYC, Intel Xeon).", "HSE06 single point, 4 runs (154 atoms): 344 to 1,081 s each on 16 vCPUs (AMD EPYC, Intel Xeon)."]}